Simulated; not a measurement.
{"formula": "Ge2ON2", "space_group": "Cmc2_1", "property": "point defect", "of": {"defect": "N on Ge's site"}, "method": {"name": "r²SCAN supercell at one k-point, searched from several starting structures in PBEsol, corrected for its size, and set against HSE06's band edges", "program": "VASP 6.6.1, with our DFT code for the band edges and the permittivity, and pydefect 0.10.1 for the correction", "known_error": "This sort of defect wasn't checked systematically, but donors' levels deeper than 0.1 eV were 0.4 eV from measured ones on average, and anion vacancies' 0.6 eV; formation energies were 0.5 eV off for Schottky and Frenkel pairs, nearly all in halides, and a like calculation of neutral oxygen vacancies was 0.8 eV off."}, "notes": ["Charges from +1 to −3 were calculated, in a supercell of 60 atoms whose images lie 9.8 Å apart. There, at one mean-value k-point, away from Γ, VASP relaxed 20 defect structures with PBEsol, and then, with r²SCAN, the best at each charge that the defect held. A relaxation stops, often at its first step in the second functional, once it is predicted to gain under 4 meV more in the first or 8 meV in the second, and that gain is counted. One that runs out of steps may have up to 50 meV left. The size correction (after Kumagai and Oba) uses a static permittivity of 6.6 to 7.6 by axis.", "The remaining notes are on the crystal's structure and ground state.", "The gap in r²SCAN is typically 20 to 30% too narrow, by our tests."], "caution": "Some of these results are doubtful; see the notes after them.", "structure": {"cell": {"a": 9.33, "b": 5.775, "c": 5.124}, "sites": [["Ge", "8b", 0.1751, 0.1542, 0], ["O", "4a", 0, 0.2404, 0.0817], ["N", "8b", 0.2083, 0.1283, 0.6508]], "relaxed_in": "r²SCAN", "starting_structure": "a measured one from the Crystallography Open Database"}, "values": {"host_band_gap_eV": 4.43, "stable_charges": null, "transition_levels": [{"charges": "+1/0", "above_valence_band_eV": 2.32, "below_conduction_band_eV": 2.11}, {"charges": "0/-1", "above_valence_band_eV": 2.43, "below_conduction_band_eV": 2.0}, {"charges": "-1/-2", "above_valence_band_eV": 3.8, "below_conduction_band_eV": 0.63}], "formation_energy_with_fermi_level_at_valence_band_top_eV": {"+1": 5.72, "0": 8.04, "-1": 10.47, "-2": 14.28, "-3": 19.1}, "formation_energy_with_fermi_level_in_mid_gap_eV": 7.94, "growth_for_these_energies": {"chemical_potentials_from_elements_at_0_K_eV": {"N": -0.29, "Ge": 0.0}, "in_equilibrium_with": ["elemental Ge", "solid Ge₃N₄ from the Materials Project"]}, "unpaired_electrons": {"+1": 0, "0": 1, "-1": 0, "-2": 1}, "capture_of_a_carrier": {"charge_before": 0, "captures": "hole", "zero_phonon_line_eV": 2.32, "relaxation_energy_eV": 0.81, "mean_phonon_energy_meV": 84, "huang_rhys_factor": null, "classical_barrier_to_nonradiative_capture_eV": 0.69, "emission_peak_if_radiative_eV": 1.5, "emission_width_at_300_K_eV": 0.64}}, "ground_state": {"method": "r²SCAN", "program": "our DFT code", "energy_above_hull_meV_per_atom": 4, "magnetic_order": "none"}, "notes_on_the_results": {"notes": ["Aligned by the mean electrostatic potential, HSE06's valence-band top lies 0.64 eV below r²SCAN's, and its conduction-band bottom 0.34 eV above r²SCAN's, whose gap is 3.45 eV with the supercell's settings. Unless it is said below, a deep level stays put while those edges move, so its depth changes by that edge's shift.", "At a charge of +1, it has 3 N at 1.34 Å, where Ge had 1 O at 1.76 Å and 3 N at 1.83 Å (of which 1 O is now 2.42 Å away), and lies 0.7 Å off the site. At a charge of 0, with one unpaired electron and 51% of the atoms' spin on one N, it has 3 N at 1.34 to 1.41 Å, where Ge had 1 O at 1.76 Å and 3 N at 1.83 Å (of which 1 O is now 2.66 Å away), and lies 0.8 Å off the site, and one O atom has moved 1.0 Å off its site. At a charge of −1, it has 2 N at 1.28 to 1.36 Å, where Ge had 1 O at 1.76 Å and 3 N at 1.83 Å (of which 1 O is now 2.99 Å away and 1 N is now 2.43 Å away), and lies 1.3 Å off the site, and one Ge atom has moved 0.9 Å towards the defect's site. At a charge of −2, with one unpaired electron and 65% of the atoms' spin on one N, it has 2 N at 1.36 to 1.41 Å, where Ge had 1 O at 1.76 Å and 3 N at 1.83 Å (of which 1 O is now 3.19 Å away and 1 N is now 2.69 Å away), and lies 1.4 Å off the site, and one Ge atom has moved 1.3 Å towards the defect's site.", "At a charge of −3 it or the atoms near it can rearrange, but the best such structure that was found misses being stable by 0.39 eV where it comes nearest: it has 2 N at 1.24 to 1.37 Å, where Ge had 1 O at 1.76 Å and 3 N at 1.83 Å (of which 1 O is now 3.08 Å away and 1 N is now 2.63 Å away), and lies 1.4 Å off the site, and one N atom has moved 1.2 Å off its site.", "By these energies the crystal can't form from N₂ and O₂ at 1000 K and 1 bar (−1.03 eV for N and −1.10 eV for O), so, of the growths that its competing phases allow, the one that needs the least of those gases is taken, whether or not it is the best. These energies put the crystal 4 meV per atom above its competing phases of other formulas, which is within the functional's error, so it is taken as level with them, which narrows the chemical potentials' range or fixes them.", "At a charge of 0 the defect can capture a hole from the valence-band top, which frees 2.32 eV. The atoms then move, by 6.8 amu^½ Å in mass-weighted distance, and give 0.81 eV to phonons, so the emission peaks at 1.50 eV. Of that relaxation, 0.32 eV is the correction for the cell's size, mostly for the ions' polarisation beyond it. The motion and its forces are only those within the cell. By the forces that set off that motion, the phonons' mean energy is 84 meV, and so the Huang–Rhys factor is 9.7. That makes the band 0.62 eV wide at half its height in the cold, and 0.64 eV at 300 K. The two states' parabolas cross 0.69 eV up, which is the classical barrier to capture without light. Any error in HSE06's gap passes into these energies. Stiff modes rule the phonons' mean energy, and far softer ones the atoms' motion, so that Huang–Rhys factor can't be trusted. The hole is taken from its band's edge, though by this method it first traps itself in this crystal, by 0.40 eV, which would lower the zero-phonon line by as much. In our tests in GaN, this method's emission peaks were 0.15 to 0.9 eV too low.", "A separate search, for the crystal's doping limits, found this defect lower, with a formation energy at the valence-band top of 4.78 eV at a charge of +2. So which charges are stable isn't settled, nor is any level or energy that this undercuts.", "These numbers aren't settled, and are only for information. The charges that came out stable are +1, 0, −1 and −2.", "The size correction reaches 2.6 eV, so the energy at a charge of −3 is less sure. The charge 0 is stable by only 0.06 eV, which is within this method's error, so it may not be stable at all. Only the nearest neighbours are listed, so longer bonds may be left out. HSE06 often makes so wide a gap too narrow, by a few tenths of an eV or, in the widest, by over 2 eV, so levels may lie further from one edge or both than is given, and one just inside the true gap may be missed. The edges' error also passes into the formation energies of charged states, and of those with a shallow or localised carrier.", "The remaining notes are on the crystal's structure and ground state.", "Only estimates put some other structures of this formula higher, so one may still be lower. They rest partly on a stored DFT result in VASP's r²SCAN, shifted by a fit to the scale of our DFT code's r²SCAN, and partly on structures that a learned potential relaxed, and DFT didn't."]}, "run_times": {"this_property": ["Our DFT code, r²SCAN single point (10 atoms, 72 k-points): 11 s on 4 vCPUs (AMD EPYC).", "Our DFT code, HSE06 single point with band energies (10 atoms, 48 k-points, bands at 2 k-points): 41 s on 16 vCPUs (AMD EPYC).", "Our DFT code, r²SCAN single point with band energies (10 atoms, 180 k-points, bands at 4 k-points): 15 s on 4 vCPUs (AMD EPYC).", "Our DFT code, r²SCAN DFPT Γ-point phonons, permittivity and Born charges with their ground state (10 atoms, 72 k-points, further k-points of its own for the field's response): 11 s on 16 vCPUs (AMD EPYC).", "pydefect, finite-size charge corrections, 23 runs: 2 to 3 s each on 4 vCPUs, summing to 49 s.", "Its runs, timed or not, include those on the perfect crystal, and any on an element, but not those behind its hull of competing phases."]}}